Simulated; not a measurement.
{"formula": "Cs3CeF6", "space_group": "Fm-3m", "property": "magnetic ordering temperature, exchange couplings and magnons", "method": {"name": "r²SCAN+U (U = 1 eV on Ce) fit to collinear orders' energies, with a classical Monte Carlo", "program": "The DFT code and UppASD 6.0.2", "known_error": "Our tests had too few crystals with such spins to give its error."}, "notes": ["These values belong to the calculated collinear order, which may well not be the real one, and another order would have others.", "The couplings are from the energies of collinear orders, with the relaxed crystal held. 8 runs were made, in cells of up to 40 atoms. The k-meshes have 12 to 36 points.", "The remaining notes are on the crystal's structure and ground state.", "A real form can lie above another if it is made at high pressure or temperature. DFT can also misrank two forms, as r²SCAN puts rutile above anatase, and hcp Co above bcc.", "In our tests on UO₂, CeO₂ and CeF₃, the gap in r²SCAN+U was about 1 to 3 eV too narrow (against the measured gaps in Chen and Kaltsoyannis, J. Phys. Chem. C 126, 11426, 2022; Lukens et al., Chemical Science, 2023; and Itoh et al., Journal of Luminescence, 2009).", "r²SCAN+U can choose the wrong magnetic order, or give one to a crystal that really has none."], "caution": "Some of these results are doubtful; see the notes after them.", "structure": {"cell": {"a": 10.177}, "sites": [["Cs", "4a", 0, 0, 0], ["Cs", "8c", 0.25, 0.25, 0.25], ["Ce", "4b", 0.5, 0.5, 0.5], ["F", "24e", 0.2755, 0, 0]], "relaxed_in": "r²SCAN+U (U = 1 eV on Ce)", "starting_structure": "a calculated one from the Materials Project"}, "values": {"curie_temperature_K": null}, "ground_state": {"method": "r²SCAN+U", "program": "dft", "energy_above_hull_meV_per_atom": 65, "magnetic_order": "ferromagnetic", "kind_of_order_is_decided_in_this_method": false}, "notes_on_the_results": {"notes": ["The fit is too poor for any of the figures below to be given as a value. Such a misfit comes from couplings of more than two spins, from orbitals that are filled differently in different orders, or from longer couplings than could be fitted.", "They are fitted to E = −Σ J e·e over pairs of unit vectors, so a positive J favours parallel spins. There is 1 coupling, out to 7.2 Å, which takes in those of longer bonds. The fit misses the energies by 0.00 meV per spin, where those energies span 0.00 meV per spin. The spins are Ce 1.0 μB, by the orders' net moments. Spin–orbit coupling is left out, and the functional describes the f moments of Ce badly, so what follows may be far from the truth.", "No coupling reaches 0.01 meV, so its spins are as good as free, and there are no values.", "The remaining notes are on the crystal's structure and ground state.", "Another structure of this formula, one built by analogy with a form of Cs₃LaBr₆, in space group P2_1/c, lies 55 meV per atom below the crystal.", "The magnetic order is undecided, since the lowest states are too close to rank with confidence. The spins lie 7.2 Å or more apart and hardly couple, so they would be paramagnetic at all but the lowest temperatures."]}, "run_times": {"this_property": ["r²SCAN+U single point, 4 runs (20 atoms, spin-polarised): from 24 s (25 k-points) to 50 s (36 k-points) on 4 vCPUs (AMD EPYC), summing to 2.6 min.", "r²SCAN+U single point, 4 runs (40 atoms, spin-polarised): from 32 s to 45 s (both of those: 16 k-points) on 16 vCPUs (AMD EPYC), summing to 2.6 min.", "Together these used 51 vCPU-minutes."]}}